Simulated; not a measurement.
{"formula": "WO2IBr", "space_group": "Cc", "property": "spin–orbit splittings at the band edges", "method": {"name": "r²SCAN with spin–orbit coupling", "program": "dft", "known_error": "In our tests on 11 semiconductors with no atom heavier than tellurium, r²SCAN's split-off energies were typically 5% under the measured ones (in Carrier and Wei, arXiv:cond-mat/0403409), while its gaps are usually too narrow, and its spin splittings have had only one test against measurement (Sakano et al., arXiv:1205.3005)."}, "notes": ["The bands, and so the gap, were made self-consistent with spin–orbit coupling, with no atom moved.", "The remaining notes are on the crystal's structure and ground state.", "With spin–orbit coupling a gap in r²SCAN+rVV10 is usually too narrow, so it needn't be nearer the real one than the gap without."], "caution": "Some of these results are doubtful; see the notes after them.", "values": {"r²SCAN_gap_without_the_coupling_eV": 0.58, "r²SCAN_gap_with_the_coupling_eV": 0.46, "valence_top_at": "Γ", "conduction_bottom_at": "Γ", "valence_spin_splitting_meV": 2, "valence_spin_splitting_coefficient_α_eV_Å": 0.07, "conduction_spin_splitting_meV": 0, "conduction_spin_splitting_coefficient_α_eV_Å": 0.11}, "structure": {"cell": {"a": 16.485, "b": 3.882, "c": 7.473, "beta": 103.08}, "sites": [["W", "4a", 0, 0.0653, 0], ["O", "4a", 0.0003, 0, 0.2502], ["O", "4a", 0.0005, 0.4821, 0.5003], ["I", "4a", 0.1665, -0.0082, 0.5831], ["Br", "4a", 0.3465, 0.5024, 0.9234]], "relaxed_in": "r²SCAN+rVV10", "starting_structure": "a calculated one from the Open Quantum Materials Database"}, "ground_state": {"method": "r²SCAN+rVV10", "program": "dft", "energy_above_hull_meV_per_atom": 0, "magnetic_order": "none"}, "notes_on_the_results": {"notes": ["r²SCAN's gap with the coupling, 0.46 eV, is well under HSE06's with spin–orbit coupling, 0.84, which can make the spin splittings many times too large.", "Without the coupling, neither edge is a threefold level that lies clear of the other bands, so no split-off energy is given.", "Spins at the valence edge: the band's two branches lie 2.2 meV apart. The edge lies 0.018 Å⁻¹ from Γ, where time reversal makes them meet, and under 1 meV higher than the band there. Near Γ they part by 2αk, with a linear coefficient α of 0.07 eV Å along [0 1 0] and next to nothing across it. The spins keep mostly to one axis, along [0 0 1]. Their component along it makes up 94% of their squared length, with each direction of k weighted by its splitting squared. Rashba's pattern makes up 72% of the spins' squared length, with the same weights.", "Spins at the conduction edge: the band's two branches lie within 1 meV of each other. Near Γ they part by 2αk, with a linear coefficient α of 0.11 eV Å roughly across [1 0 0] and next to nothing along it. The spins circle round the point at right angles to k, in Rashba's pattern. Their component along any one axis makes up at most 54% of their squared length, with each direction of k weighted by its splitting squared. Rashba's pattern makes up 99% of the spins' squared length, with the same weights.", "The remaining notes are on the crystal's structure and ground state.", "At its size, the gap in r²SCAN+rVV10 is typically 20 to 40% too narrow, by our tests, and can be under half the real one."]}, "run_times": {"this_property": ["r²SCAN single point, 2 runs (10 atoms): 10 s (36 k-points) and 53 s (200 k-points) on 4 vCPUs (Intel Xeon).", "r²SCAN single point with band energies (10 atoms, 120 k-points, bands at 197 k-points): 17 s on 16 vCPUs (Intel Xeon).", "r²SCAN single point with band energies (10 atoms, 120 k-points, bands at 40 k-points): 62 s on 4 vCPUs (Intel Xeon).", "r²SCAN+SOC single point with band energies (10 atoms, 80 k-points, with a search for the band edges over many further k-points): 68 s on 16 vCPUs (Intel Xeon).", "Together these used 31 vCPU-minutes."]}}